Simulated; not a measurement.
{"formula": "C8H16Cl2S2Se", "space_group": "C2/c", "property": "spin–orbit splittings at the band edges", "method": {"name": "r²SCAN with spin–orbit coupling", "program": "dft", "known_error": "In our tests on 11 semiconductors with no atom heavier than tellurium, r²SCAN's split-off energies were typically 5% under the measured ones (in Carrier and Wei, arXiv:cond-mat/0403409), while its gaps are usually too narrow, and its spin splittings have had only one test against measurement (Sakano et al., arXiv:1205.3005)."}, "notes": ["The bands, and so the gap, were made self-consistent with spin–orbit coupling, with no atom moved.", "The crystal has an inversion, which with time reversal keeps every level twofold, so no band's spins are split.", "Coordinates of k are in the reciprocal axes of the conventional cell.", "The remaining notes are on the crystal's structure and ground state.", "In a crystal of molecules, the gap in r²SCAN+rVV10 was typically 35 to 45% narrower than by G₀W₀ in our tests."], "structure": {"cell": {"a": 15.466, "b": 9.086, "c": 9.015, "beta": 111.06}, "sites": [["C", "8f", 0.0859, 0.3948, 0.1539], ["C", "8f", 0.117, 0.3373, 0.023], ["C", "8f", 0.1559, 0.3373, 0.3095], ["C", "8f", 0.1704, 0.1735, 0.2877], ["H", "8f", 0.0166, 0.3519, 0.1348], ["H", "8f", 0.0637, 0.3371, 0.9048], ["H", "8f", 0.0825, 0.4849, 0.6514], ["H", "8f", 0.1206, 0.104, 0.315], ["H", "8f", 0.1326, 0.3515, 0.4094], ["H", "8f", 0.1788, 0.3933, 0.0195], ["H", "8f", 0.2217, 0.3954, 0.3367], ["H", "8f", 0.2405, 0.1367, 0.3559], ["Se", "4a", 0, 0, 0], ["S", "8f", 0.1514, 0.1468, 0.0763], ["Cl", "8f", 0.1025, 0.188, 0.6622]], "relaxed_in": "r²SCAN+rVV10", "starting_structure": "a measured one from the Crystallography Open Database"}, "values": {"r²SCAN_gap_without_the_coupling_eV": 2.5, "r²SCAN_gap_with_the_coupling_eV": 2.49, "valence_top_at": "near k = (0, 0.33, 0)", "conduction_bottom_at": "zone-boundary point k = (1, 0, 0)", "valence_spin_splitting_meV": 0, "valence_spin_splitting_coefficient_α_eV_Å": 0, "conduction_spin_splitting_meV": 0, "conduction_spin_splitting_coefficient_α_eV_Å": 0}, "ground_state": {"method": "r²SCAN+rVV10", "program": "dft", "energy_above_hull_meV_per_atom": 45, "magnetic_order": "none"}, "notes_on_the_results": {"notes": ["Without the coupling, neither edge is a threefold level that lies clear of the other bands, so no split-off energy is given."]}, "run_times": {"this_property": ["r²SCAN single point, 2 runs (58 atoms): 6 s (24 k-points) and 26 s (75 k-points) on 16 vCPUs.", "r²SCAN single point with band energies, 2 runs (58 atoms, 24 k-points): 16 s (bands at 24 k-points) and 17 s (bands at 53 k-points) on 16 vCPUs (Intel Xeon).", "r²SCAN+SOC single point with band energies (58 atoms, 24 k-points, with a search for the band edges over many further k-points): 14 s on 16 vCPUs (AMD EPYC).", "Together these used 21 vCPU-minutes."]}}